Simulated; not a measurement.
{"formula": "PtCu2Au6", "space_group": "C2/m", "property": "Bader charges", "method": {"name": "r²SCAN, with Bader's analysis of the density", "program": "our DFT code", "known_error": "In our tests on over 100 crystals, our DFT code's and VASP's mean charges of an element differed by 0.01 e in the median, and by about 0.3 e at most, in perchlorates, where our DFT code's match a calculation with all the electrons."}, "notes": ["Sites are numbered by element in the order of the structure's list, and are given only where an element's atoms differ by 0.05 e or more.", "A Bader charge is not an oxidation state: in a salt it's usually smaller, and in an alloy it also counts how the atoms share the space.", "Our own script averages the atoms' charges, and gives any maximum of the density on a bond between two like atoms of a non-metal or metalloid to those atoms.", "Electrons between the atoms, as in an electride, count as an atom's unless the density has a maximum there.", "The values leave out spin–orbit coupling."], "structure": {"cell": {"a": 9.039, "b": 4.04, "c": 8.463, "beta": 111.63}, "sites": [["Pt", "2a", 0, 0, 0], ["Cu", "4i", 0.3416, 0, 0.4436], ["Au", "4i", 0.0207, 0, 0.3481], ["Au", "4i", 0.3185, 0, 0.7599], ["Au", "4i", 0.3385, 0, 0.1171]], "relaxed_in": "r²SCAN", "starting_structure": "a calculated one from the Alexandria database"}, "values": {"mean_charges_e": {"Pt": -0.13, "Cu": 0.39, "Au": -0.11}, "charges_of_unlike_sites_e": {"Au1": -0.19, "Au2": -0.11, "Au3": -0.03}, "mean_basin_volumes_Å3": {"Pt": 17.3, "Cu": 11.2, "Au": 17.3}}, "ground_state": {"method": "r²SCAN", "program": "our DFT code", "energy_above_hull_meV_per_atom": 48, "magnetic_order": "none"}, "run_times": {"this_property": ["Our DFT code, r²SCAN single point with Bader charges (9 atoms, 675 k-points): 13 s on 16 vCPUs (AMD EPYC)."]}}